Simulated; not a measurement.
{"series": "Ions by the loss of H from BH₃₋ₙ(OH)ₙ, in the gas", "what_changes": "the number of H ligands that OH replaces, n", "about": "These values are gathered from the members' own records, and the series may have further members that aren't given here. A pair of members is compared in the methods that have both. The methods disagree on it if two put it in opposite orders, each by more than any stated margin, and it's otherwise too close to tell if one is within that margin. Signs are counted likewise. A percentage is null where the mean size is within the margin. Agreement between methods doesn't show that they're right.", "quantities": [{"quantity": "the threshold at 0 K of dissociative attachment, with the electron on what is lost, in eV", "methods_and_checks": ["A threshold is the least energy that an electron has to bring for the parts at rest, with no barrier or resonance calculated, and a negative one means that the step gives out energy. Single points in PySCF, in a triple-zeta basis with diffuse functions (quadruple zeta for CCSD(T)), on ωB97X-D3(BJ) structures, with a shared spin–orbit shift and, unless the value is vertical, zero-point energy. A member may never have been made. Each ion has the lowest form that any start reached. Other isomers weren't searched for, and may lie lower. Thresholds of attachment aren't checked against measurements."], "members": [{"member": "e⁻ + BH3 → BH2 + H⁻", "ωB97M-V": 3.76, "PBE0-D3(BJ)": 3.73, "r²SCAN-D4": 3.6, "B2GP-PLYP-D3(BJ)": 3.9, "CCSD(T)": 3.75}, {"member": "e⁻ + BH2(OH) → BH(OH) + H⁻", "ωB97M-V": 3.69, "PBE0-D3(BJ)": 3.66, "r²SCAN-D4": 3.53, "B2GP-PLYP-D3(BJ)": 3.84, "CCSD(T)": 3.7}, {"member": "e⁻ + BH(OH)2 → B(OH)2 + H⁻", "ωB97M-V": 3.79, "PBE0-D3(BJ)": 3.74, "r²SCAN-D4": 3.61, "B2GP-PLYP-D3(BJ)": 3.94, "CCSD(T)": 3.8}], "agreement": {"margin": 0.05, "all methods": {"on_each_member's_sign": {"agree": 3, "disagree": 0}, "on_each_pair's_order": {"agree": 1, "disagree": 0, "too_close_to_tell": 2}}, "PBE0-D3(BJ) against ωB97M-V": {"on_each_member's_sign": {"agree": 3, "disagree": 0}, "on_each_pair's_order": {"agree": 2, "disagree": 0, "too_close_to_tell": 1}, "mean_difference": -0.0367, "mean_absolute_difference_as_percent_of_the_mean_size": 1.0, "mean_absolute_difference_in_changes_between_members_as_percent_of_their_mean_size": 20.0}, "r²SCAN-D4 against ωB97M-V": {"on_each_member's_sign": {"agree": 3, "disagree": 0}, "on_each_pair's_order": {"agree": 2, "disagree": 0, "too_close_to_tell": 1}, "mean_difference": -0.167, "mean_absolute_difference_as_percent_of_the_mean_size": 4.4, "mean_absolute_difference_in_changes_between_members_as_percent_of_their_mean_size": 20.0}, "B2GP-PLYP-D3(BJ) against ωB97M-V": {"on_each_member's_sign": {"agree": 3, "disagree": 0}, "on_each_pair's_order": {"agree": 2, "disagree": 0, "too_close_to_tell": 1}, "mean_difference": 0.147, "mean_absolute_difference_as_percent_of_the_mean_size": 3.9, "mean_absolute_difference_in_changes_between_members_as_percent_of_their_mean_size": 10.0}, "CCSD(T) against ωB97M-V": {"on_each_member's_sign": {"agree": 3, "disagree": 0}, "on_each_pair's_order": {"agree": 1, "disagree": 0, "too_close_to_tell": 2}, "mean_difference": 0.00333, "mean_absolute_difference_as_percent_of_the_mean_size": 0.3, "mean_absolute_difference_in_changes_between_members_as_percent_of_their_mean_size": 20.0}}}, {"quantity": "the threshold at 0 K of dissociative ionisation, in eV", "methods_and_checks": ["A threshold is the least energy that an electron has to bring for the parts at rest, with no barrier or resonance calculated, and a negative one means that the step gives out energy. Single points in PySCF, in a triple-zeta basis with diffuse functions (quadruple zeta for CCSD(T)), on ωB97X-D3(BJ) structures, with a shared spin–orbit shift and, unless the value is vertical, zero-point energy. A member may never have been made. Each ion has the lowest form that any start reached. Other isomers weren't searched for, and may lie lower. The check that follows covers only the members that are marked as within it. On 16 measured thresholds of dissociative ionisation (of halomethanes, three hydrides and three carbonyls), ωB97M-V is off by a mean of 0.25 eV (2.1%), which passes the limit of 3% that was set beforehand, as do its trends."], "members": [{"member": "e⁻ + BH3 → BH2⁺ + H + 2 e⁻", "ωB97M-V": 12.68, "PBE0-D3(BJ)": 12.74, "r²SCAN-D4": 12.83, "B2GP-PLYP-D3(BJ)": 12.61, "CCSD(T)": 12.69}, {"member": "e⁻ + BH2(OH) → BH(OH)⁺ + H + 2 e⁻", "ωB97M-V": 11.28, "PBE0-D3(BJ)": 11.33, "r²SCAN-D4": 11.36, "B2GP-PLYP-D3(BJ)": 11.27, "CCSD(T)": 11.38}, {"member": "e⁻ + BH(OH)2 → B(OH)2⁺ + H + 2 e⁻", "ωB97M-V": 11.19, "PBE0-D3(BJ)": 11.18, "r²SCAN-D4": 11.2, "B2GP-PLYP-D3(BJ)": 11.19, "CCSD(T)": 11.34}], "agreement": {"margin": 0.05, "all methods": {"on_each_member's_sign": {"agree": 3, "disagree": 0}, "on_each_pair's_order": {"agree": 2, "disagree": 0, "too_close_to_tell": 1}}, "PBE0-D3(BJ) against ωB97M-V": {"on_each_member's_sign": {"agree": 3, "disagree": 0}, "on_each_pair's_order": {"agree": 3, "disagree": 0}, "mean_difference": 0.0333, "mean_absolute_difference_as_percent_of_the_mean_size": 0.3, "mean_absolute_difference_in_changes_between_members_as_percent_of_their_mean_size": 4.7}, "r²SCAN-D4 against ωB97M-V": {"on_each_member's_sign": {"agree": 3, "disagree": 0}, "on_each_pair's_order": {"agree": 3, "disagree": 0}, "mean_difference": 0.08, "mean_absolute_difference_as_percent_of_the_mean_size": 0.7, "mean_absolute_difference_in_changes_between_members_as_percent_of_their_mean_size": 9.4}, "B2GP-PLYP-D3(BJ) against ωB97M-V": {"on_each_member's_sign": {"agree": 3, "disagree": 0}, "on_each_pair's_order": {"agree": 3, "disagree": 0}, "mean_difference": -0.0267, "mean_absolute_difference_as_percent_of_the_mean_size": 0.2, "mean_absolute_difference_in_changes_between_members_as_percent_of_their_mean_size": 4.7}, "CCSD(T) against ωB97M-V": {"on_each_member's_sign": {"agree": 3, "disagree": 0}, "on_each_pair's_order": {"agree": 2, "disagree": 0, "too_close_to_tell": 1}, "mean_difference": 0.0867, "mean_absolute_difference_as_percent_of_the_mean_size": 0.7, "mean_absolute_difference_in_changes_between_members_as_percent_of_their_mean_size": 9.4}}}, {"quantity": "the threshold at 0 K of dissociative attachment, with the electron on what remains, in eV", "methods_and_checks": ["A threshold is the least energy that an electron has to bring for the parts at rest, with no barrier or resonance calculated, and a negative one means that the step gives out energy. Single points in PySCF, in a triple-zeta basis with diffuse functions (quadruple zeta for CCSD(T)), on ωB97X-D3(BJ) structures, with a shared spin–orbit shift and, unless the value is vertical, zero-point energy. A member may never have been made. Each ion has the lowest form that any start reached. Other isomers weren't searched for, and may lie lower. Thresholds of attachment aren't checked against measurements."], "members": [{"member": "e⁻ + BH3 → BH2⁻ + H", "note": "The singlet of BH2⁻ lies too close to its triplet to be sure of its spin.", "ωB97M-V": 4.25, "PBE0-D3(BJ)": 3.91, "r²SCAN-D4": 3.8, "B2GP-PLYP-D3(BJ)": 4.26, "CCSD(T)": 4.22}, {"member": "e⁻ + BH2(OH) → BH(OH)⁻ + H", "ωB97M-V": 4.33, "PBE0-D3(BJ)": 4.3, "r²SCAN-D4": 4.31, "B2GP-PLYP-D3(BJ)": 4.4, "CCSD(T)": 4.3}, {"member": "e⁻ + BH(OH)2 → B(OH)2⁻ + H", "ωB97M-V": 3.99, "PBE0-D3(BJ)": 3.99, "r²SCAN-D4": 4.01, "B2GP-PLYP-D3(BJ)": 4.05, "CCSD(T)": 3.96}], "agreement": {"margin": 0.05, "all methods": {"on_each_member's_sign": {"agree": 3, "disagree": 0}, "on_each_pair's_order": {"agree": 2, "disagree": 1}}, "PBE0-D3(BJ) against ωB97M-V": {"on_each_member's_sign": {"agree": 3, "disagree": 0}, "on_each_pair's_order": {"agree": 2, "disagree": 1}, "mean_difference": -0.123, "mean_absolute_difference_as_percent_of_the_mean_size": 2.9, "mean_absolute_difference_in_changes_between_members_as_percent_of_their_mean_size": 100.0}, "r²SCAN-D4 against ωB97M-V": {"on_each_member's_sign": {"agree": 3, "disagree": 0}, "on_each_pair's_order": {"agree": 2, "disagree": 1}, "mean_difference": -0.15, "mean_absolute_difference_as_percent_of_the_mean_size": 3.9, "mean_absolute_difference_in_changes_between_members_as_percent_of_their_mean_size": 138.2}, "B2GP-PLYP-D3(BJ) against ωB97M-V": {"on_each_member's_sign": {"agree": 3, "disagree": 0}, "on_each_pair's_order": {"agree": 3, "disagree": 0}, "mean_difference": 0.0467, "mean_absolute_difference_as_percent_of_the_mean_size": 1.1, "mean_absolute_difference_in_changes_between_members_as_percent_of_their_mean_size": 17.6}, "CCSD(T) against ωB97M-V": {"on_each_member's_sign": {"agree": 3, "disagree": 0}, "on_each_pair's_order": {"agree": 3, "disagree": 0}, "mean_difference": -0.03, "mean_absolute_difference_as_percent_of_the_mean_size": 0.7, "mean_absolute_difference_in_changes_between_members_as_percent_of_their_mean_size": 0.0}}}]}